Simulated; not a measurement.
{"film": "borophosphosilicate glass with three B and two P to 14 Si", "gas": "HF", "method": "Plane-wave PAW DFT in VASP 6.6.1, at Γ, in fixed periodic cells with one neutral molecule or atom of the gas. The learned potential PET-MAD-S 1.6, with D3, proposed the sites and paths, and chose the optimiser's steps. Any structure here was then relaxed on r²SCAN+rVV10's own forces, with a cutoff of 400 eV and VASP's standard PAW datasets for most non-metals. Those settings also gave the vibrations, and leave multiple bonds such as N₂'s about 1% too long. Energies are single points at those structures, with more accurate datasets and a cutoff of 600 eV, in r²SCAN+rVV10, rev-vdW-DF2, PBE0-D3(BJ) and r²SCAN. The last lacks long-range dispersion, and any of them may prefer another site or path than the first's. Spin is assumed to be absent. Energies have no zero-point or thermal term, unless they say so.", "cells": "The film is modelled by 5 periodic cells, with no surface, which were chosen from 12 for a low energy and a wide gap. Each was built from chosen groups, with no dangling bond, by Wooten, Winer and Weaire's bond switching on our own rough springs, at a chosen 2.18 g/cm³, so its chemistry is assumed, and a deposited film has more defects. The learned potential PET-MAD-S 1.6 then relaxed each, with or without a brief anneal, and kept whichever of 40 or more local disturbances lowered it, and r²SCAN+rVV10 relaxed it to zero stress. This case tried 5 of them, with their atoms relaxed again in VASP.", "check_against_measurements": "This case has no verdict of its own. r²SCAN+rVV10's medians, with zero-point energy, were compared with measurements by marks that were set beforehand. For He, Ne, H₂, O₂, Ar and N₂ in plain, melt-quenched amorphous SiO₂ they're 0.07 eV from silica glass's heats of solution on average, and five bind too strongly. That passes the mark of 0.1 eV, but is 64% of their mean size, so it shows little more than that they're small. SiO₂ of ordinary density that was built by bond switching does the same.", "known_errors": "These are in r²SCAN+rVV10, with percentages of the values' mean size. A case's cells scatter by 0.12 eV (33%) on average, as a standard deviation, so a median of five is itself rough. In cells of 22 films, nearly all of light elements, eight k-points, relaxing at the final settings, or single points in a second code (our DFT code) each moved the value by at most 0.006 eV (under 2%) on average, as did eight copies of the cell with one molecule, in the learned potential. A harder search from another seed found a site more than 0.05 eV lower in 1 of 30 cells, by 0.38 eV (57% of that one).", "film_alone": {"atoms_in_a_cell": {"Si": 28, "B": 6, "P": 4, "O": 75}, "density_g_per_cm3": 2.26, "median_gap_at_Γ_eV": {"r²SCAN+rVV10": 5.76, "rev-vdW-DF2": 5.02, "PBE0-D3(BJ)": 7.77, "r²SCAN": 5.89}}, "definitions": "A cell's energy of solution is that of moving one molecule or atom from the vacuum to the lowest site found in that cell, and is negative where it binds. The gas has to stay whole, with no new covalent bond, though it may bind to a metal's ion, and H₂O, NH₃, HF and H₂ to any cation. The potential relaxed it from dozens of starts in each cell, and r²SCAN+rVV10 from the lowest few of those. A real film also has rare sites that cells so small lack, which could hold the first of a gas more tightly. The gas's vibrations are harmonic, with the film held. One whose force constant is negative or under 0.05 eV/Å² is listed as soft, and is raised to that wherever it's used. The film's strain energy is that of its atoms as they stand, with the gas taken away, minus the relaxed film's. Two of the film's atoms count as bonded up to 0.33 Å beyond their covalent radii's sum, but not a metal to a metal, Si or Ge, nor two cations that only share an edge. A bond is listed as broken or made only if their distance also changes by more than 0.5 Å.", "cells_with_a_value": 5, "doubts": ["Some of these results are doubtful; see the notes after them."], "free_gas_in_r²SCAN+rVV10": {"bonds_Å": [0.929], "wavenumbers_per_cm": [4100]}, "median_energy_of_solution_eV": {"r²SCAN+rVV10": -0.71, "rev-vdW-DF2": -0.58, "PBE0-D3(BJ)": -0.6, "r²SCAN": -0.59}, "methods_with_dispersion_agree": {"on_the_sign": true, "spread_eV": 0.13, "as_a_percent_of_r²SCAN+rVV10's": 18}, "r²SCAN+rVV10's_median_with_the_gas's_zero-point_energy_eV": -0.64, "by_cell": {"cell 1": {"energy_above_the_free_gas_eV": {"r²SCAN+rVV10": -0.71, "rev-vdW-DF2": -0.54, "PBE0-D3(BJ)": -0.55, "r²SCAN": -0.55}, "r²SCAN+rVV10": {"zero-point_energy_above_the_free_gas's_eV": 0.07, "gas's_wavenumbers_per_cm": [170, 190, 340, 950, 990, 2650], "gas's_bonds_Å": [1.0], "nearest_contacts_Å": "H···O 1.39, H···P 2.59, F···Si 2.65, F···O 2.67, F···O 2.68, F···O 2.71", "gas's_Bader_charge": -0.06, "from_its_centre_to_the_untouched_film's_nearest_atom_Å": 2.1, "film's_largest_move_Å": "O 0.26", "film's_strain_energy_eV": 0.25, "film's_bonds_changed": "none", "gas's_atoms_from_its_centre_Å": "F 0.04 0.03 0.02; H -0.73 -0.50 -0.34", "film's_atoms_within_4_Å_of_that_centre": "O -1.72 -1.34 -0.84; Si 0.79 -0.79 2.43; O 0.92 1.40 -2.09; O 1.95 -1.24 1.41; O 0.52 0.76 2.58; O -0.58 -1.62 2.17; O 2.42 -0.72 -1.17; O -1.33 2.16 1.21; Si 1.65 0.00 -2.39; Si 2.89 -0.51 0.34; O 2.85 1.08 0.63; O 0.65 -1.12 -2.98; Si -0.25 2.16 2.43; P -1.82 -2.80 -0.84; O 1.02 3.53 -0.53; Si -0.79 -3.19 1.88; Si 1.09 2.99 -2.05; O -0.62 -3.46 -1.59; O -1.80 -3.43 0.60"}}, "cell 2": {"energy_above_the_free_gas_eV": {"r²SCAN+rVV10": -0.77, "rev-vdW-DF2": -0.58, "PBE0-D3(BJ)": -0.6, "r²SCAN": -0.61}, "r²SCAN+rVV10": {"zero-point_energy_above_the_free_gas's_eV": 0.06, "gas's_wavenumbers_per_cm": [180, 240, 410, 1010, 1050, 2170], "gas's_bonds_Å": [1.029], "nearest_contacts_Å": "H···O 1.31, F···B 2.08, F···O 2.56, F···O 2.57, F···O 2.64, H···O 2.65", "gas's_Bader_charge": -0.06, "from_its_centre_to_the_untouched_film's_nearest_atom_Å": 2.08, "film's_largest_move_Å": "O 0.29", "film's_strain_energy_eV": 0.34, "film's_bonds_changed": "none", "gas's_atoms_from_its_centre_Å": "F -0.01 -0.01 -0.05; H 0.19 0.11 0.95", "film's_atoms_within_4_Å_of_that_centre": "B 1.07 -1.64 -0.74; O 0.50 0.20 2.23; O 2.04 -0.86 -1.32; O 0.02 -2.14 -1.49; O -2.28 1.17 0.59; O 1.35 -2.23 0.46; Si -1.38 -1.48 -1.90; O -2.43 -1.18 -0.73; O 1.97 1.81 -0.88; Si 2.13 0.62 -1.96; O -1.15 -0.16 -2.78; Si -3.06 -0.25 0.39; O -0.93 3.10 -0.19; O 1.01 0.84 -3.12; O -2.89 -1.04 1.79; P -2.41 2.62 0.04; B -0.24 0.51 -3.53; P 0.07 0.04 3.62; Si 0.84 -3.57 1.17; O -2.88 2.36 -1.44"}}, "cell 3": {"energy_above_the_free_gas_eV": {"r²SCAN+rVV10": -0.56, "rev-vdW-DF2": -0.33, "PBE0-D3(BJ)": -0.38, "r²SCAN": -0.39}, "r²SCAN+rVV10": {"zero-point_energy_above_the_free_gas's_eV": 0.08, "gas's_wavenumbers_per_cm": [150, 200, 310, 920, 1030, 2710], "gas's_bonds_Å": [0.996], "nearest_contacts_Å": "H···O 1.47, H···O 2.29, H···P 2.35, H···O 2.55, F···O 2.62, F···O 2.65", "gas's_Bader_charge": -0.06, "from_its_centre_to_the_untouched_film's_nearest_atom_Å": 2.12, "film's_largest_move_Å": "O 0.54", "film's_strain_energy_eV": 0.36, "film's_bonds_changed": "none", "gas's_atoms_from_its_centre_Å": "F -0.05 0.01 -0.01; H 0.92 -0.16 0.17", "film's_atoms_within_4_Å_of_that_centre": "O 2.24 -0.81 0.17; O 1.66 1.92 0.73; O -1.05 0.98 -2.23; O -2.04 -0.06 1.74; O 0.43 0.11 2.66; Si -0.94 0.89 2.42; O -0.75 2.25 1.52; P 0.46 2.75 0.65; O 0.88 -2.77 -0.62; P 2.14 -1.91 -0.81; Si 0.03 2.14 -2.17; O -2.15 -1.36 -1.77; O -0.14 3.00 -0.79; O 1.51 1.56 -2.33; Si -2.43 0.19 -2.15; O 2.09 -1.41 -2.27; O -3.45 0.88 -1.13; Si 1.23 -1.03 3.47; Si -2.71 -2.57 -0.87; Si -3.36 -0.93 1.70; O 1.06 -2.49 2.80; O -3.38 -1.95 0.46; O -1.55 -3.61 -0.48"}}, "cell 4": {"energy_above_the_free_gas_eV": {"r²SCAN+rVV10": -0.7, "rev-vdW-DF2": -0.61, "PBE0-D3(BJ)": -0.64, "r²SCAN": -0.59}, "r²SCAN+rVV10": {"zero-point_energy_above_the_free_gas's_eV": 0.07, "gas's_wavenumbers_per_cm": [40, 90, 200, 740, 760, 3450], "gas's_bonds_Å": [0.957], "nearest_contacts_Å": "H···O 1.61, F···O 2.89, F···O 2.97, H···P 3.03, F···Si 3.03, F···O 3.09", "gas's_Bader_charge": -0.04, "from_its_centre_to_the_untouched_film's_nearest_atom_Å": 2.52, "film's_largest_move_Å": "Si 0.04", "film's_strain_energy_eV": 0.06, "film's_bonds_changed": "none", "gas's_atoms_from_its_centre_Å": "F 0.02 -0.04 0.00; H -0.39 0.82 0.08", "film's_atoms_within_4_Å_of_that_centre": "O -1.01 2.29 0.15; O 2.30 -1.24 1.32; O 0.08 -1.03 2.80; Si 1.07 -2.03 2.04; O -0.29 0.28 -3.06; O 0.32 -3.01 1.00; O -2.58 -0.76 -2.15; O 3.12 1.27 0.98; Si -1.49 -0.75 -3.37; O 1.73 1.92 -2.74; Si 3.42 -0.13 1.71; Si 0.30 1.72 -3.46; P -1.94 3.42 0.11"}}, "cell 5": {"energy_above_the_free_gas_eV": {"r²SCAN+rVV10": -0.9, "rev-vdW-DF2": -0.79, "PBE0-D3(BJ)": -0.78, "r²SCAN": -0.75}, "r²SCAN+rVV10": {"zero-point_energy_above_the_free_gas's_eV": 0.07, "gas's_wavenumbers_per_cm": [80, 90, 230, 830, 860, 3110], "gas's_bonds_Å": [0.973], "nearest_contacts_Å": "H···O 1.56, H···P 2.63, F···B 2.65, H···O 2.85, H···O 2.94, F···O 2.97", "gas's_Bader_charge": -0.06, "from_its_centre_to_the_untouched_film's_nearest_atom_Å": 2.58, "film's_largest_move_Å": "O 0.14", "film's_strain_energy_eV": 0.07, "film's_bonds_changed": "none", "gas's_atoms_from_its_centre_Å": "F 0.04 0.02 0.01; H -0.84 -0.34 -0.16", "film's_atoms_within_4_Å_of_that_centre": "O -2.32 -0.84 -0.27; B 2.10 1.58 -0.56; O 2.78 1.04 0.52; O 2.23 1.00 -1.80; O 2.70 -1.30 -0.64; O -0.01 -2.06 -2.28; O 1.40 2.73 -0.39; Si 3.07 -0.54 0.75; O 2.26 -1.02 2.10; O -0.83 2.54 -1.85; O -0.81 -3.28 0.06; P -3.25 -0.62 0.84; Si 2.94 -0.45 -2.02; O -2.71 -1.03 2.26; Si 0.16 3.53 -1.06; Si -0.12 -3.42 -1.39; O -2.51 0.83 -2.83; O -3.67 0.87 1.03"}}}, "notes_on_the_results": {"doubts": ["The gas broke up or bonded to the film in 43 of the learned potential's 1158 relaxations to a site. Those runs are left out. Many starts force it into tight places, so that share isn't a likelihood. Such a reaction could hold it more tightly, or carry it through in another form."]}, "run_times": ["r²SCAN+rVV10 relaxation and vibrations of the free gas, in VASP (2 atoms): 341 s on 16 vCPUs (Intel Xeon).", "single points in r²SCAN+rVV10, then rev-vdW-DF2, then r²SCAN, then PBE0-D3(BJ), in VASP, 16 runs (2 to 115 atoms): 238 to 2,018 s each on 16 vCPUs (AMD EPYC, Intel Xeon).", "r²SCAN+rVV10 relaxation of the film alone, in VASP, 10 runs (113 atoms): 315 to 3,362 s each on 16 vCPUs (AMD EPYC, Intel Xeon).", "the search for sites and paths with the learned potential PET-MAD-S 1.6, 5 runs (115 atoms): 3,210 to 6,831 s each on 16 vCPUs (AMD EPYC).", "r²SCAN+rVV10 relaxation of the gas at a site, in VASP, 20 runs (115 atoms): 179 to 627 s each on 16 vCPUs (AMD EPYC, Intel Xeon).", "r²SCAN+rVV10 search for the saddle at a top, in VASP, 52 runs (115 atoms): 332 to 1,875 s each on 16 vCPUs (AMD EPYC, Intel Xeon).", "r²SCAN+rVV10 relaxations from both sides of the highest top, in VASP, 5 runs (115 atoms): 1,092 to 2,501 s each on 16 vCPUs (AMD EPYC, Intel Xeon).", "single points in r²SCAN+rVV10, in VASP, 10 runs (113 atoms): 190 to 387 s each on 16 vCPUs (AMD EPYC, Intel Xeon).", "r²SCAN+rVV10 vibrations of the gas in the held film, in VASP, 10 runs (115 atoms): 580 to 1,133 s each on 16 vCPUs (AMD EPYC, Intel Xeon)."]}